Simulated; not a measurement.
{"property": "capture of carriers at a defect's level", "host": "α-quartz SiO₂", "formula": "SiO2", "space_group": "P3_221", "defect": "an interstitial O next to an interstitial O", "symbol": "O_i–O_i", "level": "(+1/0)", "series": ["Capture at the levels of O_i–O_i in α-quartz SiO₂", "Capture at the (+1/0) level of O_i in α-quartz SiO₂, alone and with a neighbouring defect"], "method": "Every value is calculated by DFT, and not measured, in our plane-wave PAW DFT code. Each is under its method's name: the screened hybrid HSE06; DD-r²SCAN, which is r²SCAN with a share of 1/ε∞ = 0.417 of unscreened exact exchange; the middle-range hybrid HISS; or plain r²SCAN, whose gap is too narrow. The cell has 144 sites, on r²SCAN's lattice, with one mean-value k-point and smooth cutoffs centred on 510 eV (HSE06 and HISS) and 540 eV (DD-r²SCAN and r²SCAN). Each charge's start came from a search of many sites, shapes and spins in r²SCAN and HSE06, on an earlier build. HSE06 relaxed those starts. To find two states that a downhill path joins, one charge's structure is then given the other charge and relaxed. Each method relaxed both states at those spins, and followed each along the line through the minima, with closed shells kept unpolarised. Lower electronic states were searched for at both minima's structures, and not at the other points. The points take a looser SCF tolerance than the default, which moved a test's energy by under 0.2 meV. Where the carrier leaves its orbital on the defect, the difference of the two curves is extended as a straight line. Levels have Kumagai and Oba's correction (Phys. Rev. B 89, 195205), and count from that method's own band edges. The ions beyond the cell are added, as a second vibration that a point charge displaces, to the relaxation energies, Huang–Rhys factors, light, barriers and cross-sections. Cross-sections follow Alkauskas, Yan and Van de Walle (Phys. Rev. B 90, 075202), on each method's anharmonic curves. All take HSE06's electron–phonon coupling with the bands within 26 meV of the edge, uncorrected for the cell's charge, and a point charge's Sommerfeld factor at HSE06's harmonic mean mass. That analysis is by our own code. There is no spin–orbit coupling, dispersion term, vibrational entropy or narrowing of the gap by vibrations.", "lab_check": {"result": "This kind missed most of the marks that were set before it was compared with measurements. Only its levels passed. The figures are HSE06's, mostly for Si, Ge and GaN, and no gate oxide or silicon nitride was checked.", "levels": "Passed in HSE06 and DD-r²SCAN, and missed in the other two. 55 of 57 were found, and missed by 0.13 eV on average (10% of the gap), and by up to 0.67. DD-r²SCAN's missed by 0.13, HISS's by 0.18 and r²SCAN's by 0.28. Differences within a host missed by 0.14 eV, which is 90% of their mean size, though those over 0.2 eV had the right sign in 93% of pairs. The only three in oxides (Ga₂O₃ and ZnO) were all about 0.4 eV too shallow (34 to 71% of their depth). HSE06's gaps of GaN and AlN are 8% too narrow, and the other hybrids' 5 to 16% too wide. Oxides' gaps may be further off.", "relaxation_energies": "Missed. 20 were too large by 0.17 eV on average (53% of the measured mean), as an offset and not a factor, and the other hybrids' were larger still. In GaN about 0.07 eV of that comes from how the measured ones are defined. Changes within a host were good to 28%, and those over 0.1 eV had the right sign in 96% of pairs. Ten phonon energies were 37% too low, largely as they leave out the ions beyond the cell.", "light": "Missed. All 16 energies were too low, by 0.45 eV on average (17%; DD-r²SCAN's missed by 12% and HISS's by 11%) and by up to 1.3 in ZnO, though changes over 0.2 eV within a host all had the right sign. Ten widths in GaN were within 11% on average, but their order was unreliable.", "cross_sections": "Missed badly. 30 of 44 got a value. The 16 that release under three times their relaxation energy were off by a median factor of 10, and by up to 10⁵. The other 14 were off by a median factor of about 6,000, and by up to 10¹⁰ or more, nearly all too low, as were all 7 at attractive centres.", "barriers": "Missed. The cross-sections' own had a value for only 11, which missed by 0.02 eV on average, or as much as their size. Of the 16 classical barriers on the curves, 8 were under 0.1 eV, and the rest were 0.12 to 2.3 eV. So a high barrier or a small cross-section here doesn't show that the real capture is slow."}, "known_error": "A random sample, of 69 levels of 25 defects, was repeated in HSE06 in a cell about twice as large, at one k-point. In gaps over 2 eV the levels moved by 0.3% of the gap on average, the relaxation energies by 1.5% of their mean and the barriers by 5% of theirs. In narrower gaps those were 1.3%, 7% and 27%, the last mostly in a few cases. Cross-sections typically moved under twofold, but at worst by over 10⁵ (in Ge). By the later, fuller set of those repeats, about one in nine distances between the minima, and one in seven Huang–Rhys factors, moved by 10% or more. Searching 26 crossings in all coordinates changed their barriers by about 20% of their mean, and lowered 5 by over 0.1 eV. In a small cell, VASP's HSE06 repeated 172 sums of the two relaxation energies to 0.3% of their mean in the wider gaps, and to 0.5% in the narrower. In one more it ended in another electronic state, and was 55% higher. A barrier that rests on an extended curve is rough. Searching 61 defects again, with three times the random moves, found a lower state at 7 of their 183 stable charges (4%).", "definitions": "Q is the mass-weighted distance along the straight line from the higher charge's minimum (x = 0) to the lower's (x = 1). A charge's relaxation energy is its energy at the other's structure above its own minimum. Its phonon energy is from the cell's curvature along Q about that minimum, and its Huang–Rhys factor counts the phonons in its relaxation. A barrier on the curves is the least classical energy at which the two states meet, with the carrier at its band's edge. Tunnelling or a crossing off the line can make a real activation energy far lower, and a repulsive centre's field adds to it. Marcus's is (released − λ)²/4λ, for the mean relaxation energy λ, where the two are within twofold. A capture is inverted if it releases more than the final charge's relaxation energy. Light's energies are vertical ones, between the level and that band's edge. They're given where they lie in the gap and both charges keep the carrier on the defect, and don't show that it glows. A width is at half height, for a Gaussian. It takes one vibration along the line for all those in the cell, and so is narrower than they would give wherever soft and stiff ones both take part. A cross-section is for direct capture by many phonons alone, into one final structure, and is the coefficient over √(3kT/m), with the density-of-states mass. It leaves out capture through excited or hydrogen-like states, other vibrations, Auger capture and light, so a real one can be far larger. The carrier is taken to be in its band, though many oxides trap holes by themselves. A host's atom between the sites, with an empty site beside it, has sometimes just swung aside by about 1 Å, with its bonds whole. A small v is a vacancy.", "notes_with_values_in_HSE06_unless_they_name_another_method": ["Some of these results are doubtful; see the notes after them."], "band_gap_eV": {"HSE06": 7.82, "DD-r²SCAN": 10.58, "HISS": 8.97, "r²SCAN": 6.61}, "level_above_valence_band_eV": {"HSE06": 0.83, "DD-r²SCAN": 1.78, "HISS": 1.08, "r²SCAN": 0.34}, "distance_between_the_minima_u½Å": {"HSE06": 5.8, "DD-r²SCAN": 7.84, "HISS": 6.96, "r²SCAN": 5.74}, "longest_move_of_an_atom_Å": {"HSE06": 0.8, "DD-r²SCAN": 0.93, "HISS": 0.82, "r²SCAN": 0.84}, "part_of_each_relaxation_energy_from_ions_beyond_the_cell_eV": 0.33, "states": [{"charge": 1, "net_spin_μB": 1, "structure_in_HSE06": "One O lies between the sites, with 1 O at 1.13 Å. One O lies between the sites, with 1 O at 1.13 Å. Those two atoms are 1.13 Å apart.", "relaxation_is_a_rough_one_from_an_extended_curve_in": "HSE06, HISS and r²SCAN", "relaxation_energy_eV": {"HSE06": 1.5, "DD-r²SCAN": 1.67, "HISS": 1.58, "r²SCAN": 1.33}, "phonon_energy_meV": {"HSE06": 25, "DD-r²SCAN": 23, "HISS": 23, "r²SCAN": 24}, "Huang_Rhys_factor": {"HSE06": 50.0, "DD-r²SCAN": 61.0, "HISS": 56.0, "r²SCAN": 45.0}}, {"charge": 0, "net_spin_μB": 2, "structure_in_HSE06": "One O lies between the sites, with 1 O at 1.19 Å. One O lies between the sites, with 1 O at 1.19 Å. Those two atoms are 1.18 Å apart.", "relaxation_energy_eV": {"HSE06": 1.61, "DD-r²SCAN": 1.81, "HISS": 1.76, "r²SCAN": 1.37}, "phonon_energy_meV": {"HSE06": 24, "DD-r²SCAN": 24, "HISS": 23, "r²SCAN": 24}, "Huang_Rhys_factor": {"HSE06": 57.0, "DD-r²SCAN": 63.0, "HISS": 65.0, "r²SCAN": 45.0}}], "electron_capture": {"reaction": "O_i–O_i(+1) + e⁻ → O_i–O_i(0)", "centre": "attractive", "energy_released_eV": {"HSE06": 6.99, "DD-r²SCAN": 8.8, "HISS": 7.9, "r²SCAN": 6.27}, "barrier_on_the_curves_eV": {"HSE06": "not found, as the level stops moving", "DD-r²SCAN": "not found, as the level stops moving", "HISS": "not found, as the level stops moving", "r²SCAN": "not found, as the level stops moving"}, "Marcus's_barrier_eV": {"HSE06": "over 2.5", "DD-r²SCAN": "over 2.5", "HISS": "over 2.5", "r²SCAN": "over 2.5"}, "emitted_light_eV": {"HSE06": 5.38, "DD-r²SCAN": 6.99, "HISS": 6.14, "r²SCAN": 4.9}, "its_width_at_0_K_eV": {"HSE06": 0.52, "DD-r²SCAN": 0.49, "HISS": 0.51, "r²SCAN": 0.5}, "absorbed_light_that_frees_the_carrier_eV": {"DD-r²SCAN": 10.47}, "no_cross_section": "The curves give none."}, "hole_capture": {"reaction": "O_i–O_i(0) + h⁺ → O_i–O_i(+1)", "centre": "neutral", "energy_released_eV": {"HSE06": 0.83, "DD-r²SCAN": 1.78, "HISS": 1.08, "r²SCAN": 0.34}, "barrier_rests_on_an_extended_curve_in": "HSE06, DD-r²SCAN and r²SCAN", "barrier_on_the_curves_eV": {"DD-r²SCAN": 0.0, "HISS": 0.09}, "Marcus's_barrier_eV": {"HSE06": 0.08, "DD-r²SCAN": 0.0, "HISS": 0.05, "r²SCAN": 0.19}, "emitted_light_eV": {"DD-r²SCAN": 0.11}, "absorbed_light_that_frees_the_carrier_eV": {"HSE06": 2.44, "DD-r²SCAN": 3.6, "HISS": 2.84, "r²SCAN": 1.71}, "direct_multiphonon_cross_section_at_300_K_cm²": {"HSE06": 1.2e-16, "HISS": 8.5e-16, "r²SCAN": 4.8e-19}, "its_range_among_the_hybrids_in_decades": 0.9, "in_HSE06": {"coupling_eV_per_u½Å": 0.0063, "coupling_taken_at": "O_i–O_i(+1)", "Sommerfeld_factor_at_300_K": 1.0, "coefficient_at_300_K_cm³_per_s": 6.7e-10, "cross_section_cm²": {"150 K": 3.4e-17, "450 K": 2.1e-16}, "its_activation_energy_near_300_K_eV": 0.04}}, "agreement_between_methods": {"the_level_lies": {"in the gap's lower half": "HSE06, DD-r²SCAN, HISS and r²SCAN"}, "the_electron's_capture_is": {"inverted": "HSE06, DD-r²SCAN, HISS and r²SCAN"}, "the_hole's_capture_is": {"not inverted": "HSE06, HISS and r²SCAN", "inverted": "DD-r²SCAN"}, "range_of_λ_among_the_hybrids_as_percent_of_its_mean": 11}, "atoms_in_HSE06": {"orbital_that_takes_the_carrier": "By Löwdin's projections at x = 0.43 and one k-point, which can make like atoms differ, it has 35% on O1 (mostly p), 32% on O2 (mostly p), 13% on O3 (mostly p) and 6% on O4 (mostly p), and 1% on the half of the atoms that is furthest from the defect.", "columns": "atom | place at x = 0, in Å from the defect's middle | move to x = 1, in Å | moments at x = 0 and 1, in μB | Bader charges likewise", "nearest_atoms": ["O1 | 0.00 0.32 0.47 | 0.04 -0.53 -0.38 | 0.49 0.97 | 0.22 0.00", "O2 | 0.00 -0.32 -0.47 | -0.39 -0.66 -0.25 | 0.51 0.91 | 0.21 -0.06", "O3 | 1.88 1.16 0.66 | 0.01 0.12 -0.16 | -0.02 0.01 | -1.53 -1.67", "O4 | 1.93 -1.08 -0.73 | 0.19 0.04 -0.23 | -0.01 0.00 | -1.54 -1.68", "O5 | -1.96 0.78 -1.12 | -0.02 0.13 0.14 | 0.01 0.01 | -1.65 -1.68", "Si1 | 1.53 -2.25 -1.84 | 0.04 0.02 -0.07 | 0.00 0.01 | 3.35 3.35", "Si2 | 1.53 2.35 1.76 | -0.04 -0.05 -0.09 | 0.00 0.00 | 3.35 3.35", "Si3 | 2.87 0.04 -0.01 | -0.04 0.05 -0.07 | 0.00 0.01 | 3.34 3.35", "Si4 | -1.24 2.07 -1.81 | 0.02 0.03 0.06 | 0.00 0.00 | 3.35 3.35", "O6 | 3.69 -0.60 1.19 | -0.15 0.03 0.02 | 0.00 0.00 | -1.67 -1.67"]}, "curves_in_HSE06": {"columns": "x | Q in u½Å | the cell's energy in eV above its own minimum, of O_i–O_i(+1) | of O_i–O_i(0). Brackets mark a point that the curve leaves out, as one charge's electrons are changing their state there or before it, and a dash one that wasn't obtained.", "points": ["-0.88 | -5.10 | 2.555 | (3.700)", "-0.66 | -3.83 | 1.411 | 2.765", "-0.45 | -2.64 | 0.627 | 2.163", "-0.25 | -1.47 | 0.180 | 1.733", "0.00 | 0.00 | 0.000 | 1.279", "0.14 | 0.83 | 0.046 | 1.033", "0.29 | 1.66 | 0.169 | 0.789", "0.43 | 2.49 | 0.342 | 0.553", "0.57 | 3.31 | 0.535 | 0.339", "0.71 | 4.14 | 0.711 | 0.163", "0.86 | 4.97 | (0.849) | 0.044", "1.00 | 5.80 | (0.965) | 0.000", "1.26 | 7.31 | (1.249) | 0.169", "1.49 | 8.62 | – | 0.618", "1.72 | 9.96 | – | 1.407", "1.96 | 11.38 | – | 2.596"]}, "host_crystal": {"primitive_cell_Å": ["4.9192 0.0000 0.0000", "-2.4596 4.2602 0.0000", "0.0000 0.0000 5.4160"], "supercell_matrix": [[-2, 1, 0], [-2, -3, 0], [2, 1, 2]], "nearest_image_Å": 13, "means_over_directions_in_r²SCAN": {"optical_permittivity": 2.4, "static_permittivity": 4.5, "mean_longitudinal_optical_phonon_meV": 124}, "masses_of_one_band_and_valley_in_HSE06": {"electron": {"density_of_states": 0.49, "harmonic_mean": 0.49}, "hole": {"density_of_states": 4.2, "harmonic_mean": 3.0}}}, "notes_on_the_results": {"notes_with_values_in_HSE06_unless_they_name_another_method": ["In HSE06, DD-r²SCAN, HISS and r²SCAN the level stops moving along the line before it reaches the conduction band. An excited state, which an extended curve may follow, or other motions could still take it there, so this doesn't show that electrons are captured slowly.", "In HSE06, DD-r²SCAN, HISS and r²SCAN an atom moves by over 0.6 Å, so one straight vibration describes the change only roughly.", "In DD-r²SCAN an atom ended over 0.25 Å from its start, so the values are for another structure than HSE06's.", "In DD-r²SCAN the carrier changes its orbital on the defect between the minima. The curves keep to one orbital, so barriers beyond that change are less sure.", "A level that involves a strongly relaxed state can depend on the cell. "]}, "run_times": ["HSE06 relaxation and search for lower electronic states in our DFT code, 3 runs (146 atoms): 24 to 34 s each on one H100.", "HSE06 in our DFT code: both charges' relaxations, the points of both curves, and the searches for lower electronic states (146 atoms): 195 s on one H100.", "HSE06 relaxation of the perfect supercell, and band edges in the primitive cell, in our DFT code (144 atoms): 15 s on one H200.", "HSE06 electron–phonon couplings with the band edges in our DFT code (146 atoms): 95 s on one H100.", "DD-r²SCAN in our DFT code: both charges' relaxations, the points of both curves, and the searches for lower electronic states (146 atoms): 309 s on one H100.", "DD-r²SCAN relaxation of the perfect supercell, and band edges in the primitive cell, in our DFT code (144 atoms): 14 s on one H200.", "HISS in our DFT code: both charges' relaxations, the points of both curves, and the searches for lower electronic states (146 atoms): 218 s on one H100.", "HISS relaxation of the perfect supercell, and band edges in the primitive cell, in our DFT code (144 atoms): 24 s on one H200.", "r²SCAN in our DFT code: both charges' relaxations, the points of both curves, and the searches for lower electronic states (146 atoms): 924 s on 32 vCPUs (AMD EPYC 9755).", "r²SCAN relaxation of the perfect supercell, and band edges in the primitive cell, in our DFT code (144 atoms): 10 s on 32 vCPUs (AMD EPYC)."]}